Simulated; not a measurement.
{"formula": "NaOH", "space_group": "P2_1/m", "property": "relaxed structure and formation energy", "method": {"name": "r²SCAN+rVV10", "program": "dft", "known_error": "On layered crystals in our tests, it missed measured formation enthalpies by 0.08 eV per atom and volumes by 1.9% on average. Its competing phases and elements may have used any of our builds. Put on one zero, their energies agreed within 0.13 meV per atom in nine of ten, but about one magnetic run in fifty ended in another state."}, "notes": ["The hull is built from a list of measured and predicted phases of these elements, in the same method. Most of those were relaxed by a learned potential and then loosely by DFT, which in a few left the potential's cell as it was.", "The formation energy leaves out zero-point energy, which matters with so much hydrogen.", "The formation energy is relative to bcc Na, O₂ molecules and H₂ molecules.", "The gap in r²SCAN+rVV10 is typically 20 to 30% too narrow, by our tests."], "caution": "Some of these results are doubtful; see the notes after them.", "values": {"formation_energy_eV_per_atom": -1.461, "energy_above_hull_meV_per_atom": 10, "cohesive_energy_eV_per_atom": 3.57, "band_gap_eV": 4.23, "gap_is_direct": true, "least_direct_gap_eV": 4.23, "density_g_per_cm3": 2.28, "volume_Å3_per_atom": 9.7, "magnetic_order": "none", "dimensions_of_bonding": 3, "is_polar": false, "nearest_neighbours_Å": {"O–H": 0.96, "Na–O": 2.31}, "neighbours": {"Na": "6 O (5 at 2.31 to 2.50 and 1 at 2.87 Å) [NaO₆ octahedron, uneven bonds, angles 71 to 99°]", "O": "1 H at 0.96 Å and 6 Na (5 at 2.31 to 2.50 and 1 at 2.87 Å)", "H": "1 O at 0.96 Å, facing 2 O at 2.42 Å (O–H···O 130°)"}, "shortest_distances_of_other_pairs_Å": {"Na–Na": 3.12}, "lowest_mixture_of_other_formulas": [{"formula": "Na3O(OH)", "space_group": "Ima2", "share_of_atoms": 0.5, "formation_energy_eV_per_atom": -1.359, "structure_is_from": "Alexandria"}, {"formula": "NaOH·H2O", "space_group": "Pbca", "share_of_atoms": 0.5, "formation_energy_eV_per_atom": -1.298, "structure_is_from": "the Materials Project"}], "energy_above_that_mixture_meV_per_atom": -133}, "measured": ["Measured on NaOH (Cmcm): cohesive energy 999.75 kJ/mol (enthalpy of atomisation at 298 K).", "Measured on NaOH (Cmcm): cohesive energy 3.4539 eV per atom (298 K).", "Measured on NaOH (Cmcm): cohesive energy 999.75 kJ/mol (298 K).", "Measured on NaOH (Cmcm): density 2.03 g/cm³.", "Measured on NaOH (β): formation enthalpy -426.6 kJ/mol.", "Measured on NaOH (α, Cmcm): formation enthalpy -426.6 kJ/mol (298 K).", "Measured on NaOH (Cmcm): formation enthalpy -425.8 kJ/mol (powder, 298.15 K, solution calorimetry in water).", "Measured: volume 10.98 Å³/atom (diffraction)."], "structure": {"cell": {"a": 3.328, "b": 3.47, "c": 5.14, "beta": 101.31}, "sites": [["Na", "2e", 0.1919, 0.25, 0.301], ["O", "2e", 0.2914, 0.25, 0.758], ["H", "2e", 0.5072, 0.25, 0.9131]], "relaxed_in": "r²SCAN+rVV10", "before_relaxation": {"source": "a calculated one from the Materials Project", "space_group": "P2_1/m", "cell": {"a": 3.378, "b": 3.372, "c": 5.607, "beta": 106.1}, "sites": [["Na", "2e", 0.167, 0.25, 0.3184], ["O", "2e", 0.3538, 0.25, 0.7405], ["H", "2e", 0.4595, 0.25, 0.9191]]}}, "notes_on_the_results": {"notes": ["A learned potential took the relaxation's first steps, and DFT finished it. Its relaxation looked for no distortion of lower symmetry, except any that an order of spins or orbitals brings. A separate calculation of its harmonic phonons, in the same method, gave an imaginary mode. That may mean that the crystal would distort at 0 K. These values are for the structure as given.", "Through its 6 O, Na shares edges with 12 Na, and corners with 6 Na (Na–O–Na 165°).", "The strongest bonds, judged by their lengths, form layers, but the longer bonds between those, of which the shortest is Na–O at 2.87 Å, add up to enough for the network to count as three-dimensional. They wouldn't if all were about 0.1 Å longer, so calling it three-dimensional says little about how firmly the layers hold.", "The crystal lies 10 meV per atom above another structure of this formula, one from the Materials Project in space group Pbcm. That structure has a formation energy of −1.471 eV per atom and 9.3 Å³ per atom, and is listed with 12 atoms in its primitive cell. On its own mesh of k-points, that structure's gap is 4.3 eV in r²SCAN+rVV10. The Materials Project or the COD lists a sample in that space group.", "No moments survive from a start with parallel spins.", "The band gap is direct, at Γ."]}, "run_times": {"relaxation_and_ground_state": ["The learned potential PET-MAD, first guess at the structure, which DFT may not use (6 atoms): 13 s on 4 vCPUs (AMD EPYC).", "r²SCAN+rVV10 single point, 2 runs (6 atoms): 9 s (168 k-points, spin-polarised) and 11 s (616 k-points) on 4 vCPUs (AMD EPYC).", "r²SCAN+rVV10 relaxation, 2 runs (6 atoms, 168 k-points): 8 s (2 steps) and 14 s (11 steps) on 4 vCPUs (AMD EPYC).", "r²SCAN+rVV10 single point with band energies, 2 runs (6 atoms, 168 k-points): 7 s (bands at 6 k-points) and 11 s (bands at 272 k-points) on 4 vCPUs (AMD EPYC).", "Together these used 4.9 vCPU-minutes."]}}